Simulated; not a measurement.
{"formula": "Hf3IrAl3Ge2", "space_group": "P-62m", "property": "relaxed structure and formation energy", "method": {"name": "r²SCAN", "program": "dft", "known_error": "On alloys and other crystals with few anions or none in our tests, it missed measured formation enthalpies by 0.05 eV per atom and volumes by 1.5% on average. Its competing phases and elements may have used any of our builds. Put on one zero, their energies agreed within 0.13 meV per atom in nine of ten, but about one magnetic run in fifty ended in another state."}, "notes": ["A learned potential took the relaxation's first steps, and DFT finished it. No distortion of lower symmetry was looked for, except any that an order of spins or orbitals brings, so the crystal may be unstable against one.", "The values with spin–orbit coupling rest on a further run, with no atom moved and the spins started along c. All the others leave it out.", "The hull is built from a list of measured and predicted phases of these elements, in the same method. Most of those were relaxed by a learned potential and then loosely by DFT, which in a few left the potential's cell as it was.", "In our tests the cohesive energies of 22 transition metals missed by 0.4 eV per atom on average, and a compound carries its elements' errors in proportion.", "The states at the Fermi level are averaged over about 0.1 eV.", "The formation energy is relative to hcp Hf, fcc Ir, fcc Al and diamond Ge.", "Our list of phases has no other structure of this formula, so none was compared."], "caution": "Some of these results are doubtful; see the notes after them.", "values": {"formation_energy_eV_per_atom": -0.707, "energy_above_hull_meV_per_atom": 79, "cohesive_energy_eV_per_atom": 5.68, "band_gap_eV": 0.0, "states_at_fermi_level_per_eV_per_atom": 0.57, "unenhanced_sommerfeld_coefficient_mJ_per_K2_per_mol_of_atoms": 1.34, "density_g_per_cm3": 10.34, "volume_Å3_per_atom": 17.02, "magnetic_order": "ferromagnetic", "kind_of_order_is_decided_in_this_method": true, "net_moment_μB_per_formula_unit": 0.71, "formation_energy_with_spin_orbit_eV_per_atom": -0.713, "band_gap_with_spin_orbit_eV": 0.0, "dimensions_of_bonding": 3, "is_polar": false, "nearest_neighbours_Å": {"Ir–Al": 2.55, "Al–Ge": 2.6, "Hf–Ir": 2.75}, "neighbours": {"Hf": "1 Ir at 2.75 Å, 4 Ge at 2.83 Å, 6 Al (2 at 3.06 and 4 at 3.11 Å) and 4 Hf at 3.49 Å", "Ir": "6 Al at 2.55 Å and 3 Hf at 2.75 Å", "Al": "2 Ir at 2.55 Å, 2 Ge at 2.60 Å, 2 Al at 2.76 Å and 6 Hf (2 at 3.06 and 4 at 3.11 Å)", "Ge": "3 Al at 2.60 Å and 6 Hf at 2.83 Å"}, "shortest_distances_of_other_pairs_Å": {"Ge–Ge": 3.85, "Ir–Ir": 3.97}, "lowest_mixture_of_other_formulas": [{"formula": "Hf2Ir3Al9", "space_group": "Cmcm", "share_of_atoms": 0.49, "formation_energy_eV_per_atom": -0.829, "structure_is_by_analogy": true}, {"formula": "Hf5Ge4", "space_group": "Pnma", "share_of_atoms": 0.452, "formation_energy_eV_per_atom": -0.763, "structure_is_from": "the Materials Project"}, {"formula": "Hf4AlGe7", "space_group": "I-4m2", "share_of_atoms": 0.036, "formation_energy_eV_per_atom": -0.504, "structure_is_by_analogy": true}, {"formula": "Ir2Al5", "space_group": "P6_3/mmc", "share_of_atoms": 0.021, "formation_energy_eV_per_atom": -0.814, "structure_is_by_analogy": true}], "energy_above_that_mixture_meV_per_atom": 79}, "structure": {"cell": {"a": 6.674, "c": 3.972}, "sites": [["Hf", "3f", 0.4115, 0, 0], ["Ir", "1a", 0, 0, 0], ["Al", "3g", 0.7611, 0, 0.5], ["Ge", "2d", "1/3", "2/3", 0.5]], "relaxed_in": "r²SCAN", "before_relaxation": {"source": "a calculated one from the Alexandria database", "space_group": "P-62m", "cell": {"a": 6.737, "c": 3.974}, "sites": [["Hf", "3f", 0.4067, 0, 0], ["Ir", "1a", 0, 0, 0], ["Al", "3g", 0.7598, 0, 0.5], ["Ge", "2d", "1/3", "2/3", 0.5]]}}, "notes_on_the_results": {"notes": ["DFT often gives a metal weak moments that the real one lacks, so this one's may not be real.", "Its states at the Fermi level have no value with spin–orbit coupling, since the ground state and the further runs with it and without it don't all have the same net moment, which may or may not be the coupling's doing.", "The moments vanish in a run with spin–orbit coupling, so the magnetic order that is given may exist only without it."]}, "run_times": {"relaxation_and_ground_state": ["The learned potential PET-MAD, first guess at the structure, which DFT may not use (9 atoms): 10 s on 4 vCPUs (AMD EPYC).", "r²SCAN single point, 12 runs: from 10 s (9 atoms, 243 k-points, light settings) to 62 s (18 atoms, 135 k-points, spin-polarised, light settings) on 4 vCPUs (AMD EPYC), summing to 4.8 min.", "r²SCAN single point, 3 runs (18 atoms, spin-polarised, light settings): from 36 s (180 k-points) to 55 s (162 k-points) on 16 vCPUs (AMD EPYC), summing to 2.2 min.", "r²SCAN relaxation (9 atoms, 324 k-points, spin-polarised, 6 steps): 24 s on 16 vCPUs (AMD EPYC).", "r²SCAN relaxation (9 atoms, 360 k-points, 7 steps): 38 s on 4 vCPUs (AMD EPYC).", "r²SCAN single point with band energies (9 atoms, 832 k-points, bands at 144 k-points, spin-polarised): 29 s on 16 vCPUs (AMD EPYC).", "r²SCAN single point with density of states (9 atoms, 200 k-points, 1,600-point k-mesh for the density of states, spin-polarised): 20 s on 16 vCPUs (AMD EPYC).", "r²SCAN+SOC single point with density of states (9 atoms, 200 k-points, 1,600-point k-mesh for the density of states): 56 s on 16 vCPUs (AMD EPYC).", "Together these used 92 vCPU-minutes."]}}